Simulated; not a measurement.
{"formula": "Cs2Zn3PuF12", "space_group": "R-3m", "property": "effective masses", "method": {"name": "r²SCAN without spin–orbit coupling or phonons, as the bare bands' conductivity masses, averaged over each edge's carriers at 300 K", "program": "The DFT code and BoltzTraP2 26.3.1", "known_error": "We have no test on magnets or on bands as narrow as its electrons', whose masses depend strongly on the functional, and whose real carriers often hop as small polarons."}, "notes": ["A carrier's mass is the harmonic mean over directions.", "The distance to the next band is the least at one k-point, among the states within 0.1 eV of the edge.", "A density-of-states mass is that of one band with both spins which would hold as many carriers.", "The moments are held in their order, which a real crystal may have lost at 300 K. Another order, even of nearly the same energy, can halve or double a heavy mass.", "Values are capped at 50 mₑ. A heavier mass is only rough, and the interpolation's noise can make it far too light.", "In reality an actinide's 5f bands are much changed by spin–orbit coupling and by correlation, which are left out, so the figures for any edge that is made of them are only a rough guide.", "Coordinates of k are in the reciprocal axes of the conventional cell.", "The remaining notes are on the crystal's structure and ground state.", "A partly filled 5f shell has several states in r²SCAN, and a calculation can end in one that is up to 0.1 eV per atom above the lowest, with another gap and another ranking of the magnetic orders.", "r²SCAN puts the filled 5f levels of plutonium too high and the empty ones too low, so the real gap may be much wider than r²SCAN's, as it was by 1.5 to 2 eV in our tests of three dioxides.", "r²SCAN can choose the wrong magnetic order, or give one to a crystal that really has none."], "caution": "Some of these results are doubtful; see the notes after them.", "structure": {"cell": {"a": 7.54, "c": 18.131}, "sites": [["Cs", "6c", 0, 0, 0.3951], ["Zn", "9d", 0.5, 0, 0.5], ["Pu", "3a", 0, 0, 0], ["F", "18h", 0.1271, 0.8729, 0.1634], ["F", "18h", 0.1527, 0.8473, 0.9503]], "relaxed_in": "r²SCAN", "starting_structure": "a calculated one from the Alexandria database"}, "values": {"electron_mass_mₑ": "over 50", "electron_masses_by_direction_mₑ": {"in the ab plane": "over 50", "along c": "over 50"}, "electron_density_of_states_mass_mₑ": 31, "effective_density_of_conduction_states_at_300_K_per_cm3": 4.2e+21, "conduction_bottom_at": "zone-boundary point k = (0, 0.5, 1)", "distance_to_the_next_conduction_band_of_its_spin_eV": 0.0, "distance_to_the_conduction_bottom_of_the_other_spin_eV": 1.12, "hole_mass_mₑ": 1.2, "hole_masses_by_direction_mₑ": {"in the ab plane": 0.82, "along c": "over 50"}, "hole_density_of_states_mass_mₑ": 3.1, "effective_density_of_valence_states_at_300_K_per_cm3": 1.4e+20, "valence_top_at": "Γ", "distance_to_the_next_valence_band_of_its_spin_eV": 0.72, "distance_to_the_valence_top_of_the_other_spin_eV": 0.0}, "ground_state": {"method": "r²SCAN", "program": "dft", "energy_above_hull_meV_per_atom": 35, "magnetic_order": "ferromagnetic", "kind_of_order_is_decided_in_this_method": false}, "notes_on_the_results": {"notes": ["The conduction band comes within 0.02 eV of its bottom at Γ too.", "Electrons, whose edge lies at the zone-boundary point k = (0, 0.5, 1): 250 mₑ in the ab plane and 100 along c, with a harmonic mean of 170. Their band comes within 0.02 eV of that edge at Γ, where the gap counts as direct. Their density-of-states mass, that of one band with both spins which would hold as many carriers as all their valleys do, is 30.6 mₑ. At the edge's own wavevector, the next band of its spin lies 0.03 eV higher. Among the states within 0.1 eV of the edge, that vertical distance falls to zero. The other spin's edge lies about 1.12 eV higher.", "Holes, whose edge lies at Γ: 0.82 mₑ in the ab plane and 72000 along c, with a harmonic mean of 1.23. Their density-of-states mass, that of one band with both spins which would hold as many carriers as all their valleys do, is 3.12 mₑ. At the edge's own wavevector, the next band of its spin lies 0.82 eV lower. Among the states within 0.1 eV of the edge, that vertical distance falls to about 0.72 eV. The other spin's edge lies at about the same level.", "The gap of these bands, 1.07 eV, is well under HSE06's, 2.96, so their edges may be other states than the real ones, or have other shapes.", "The remaining notes are on the crystal's structure and ground state.", "The ground state's moments on plutonium are the spins alone, without the orbital moments that spin–orbit coupling brings. The real moments on plutonium, and their order, may be quite different, or they may vanish.", "The magnetic order is undecided, since the lowest states are too close to rank with confidence. The spins lie 7.4 Å or more apart and hardly couple, so they would be paramagnetic at all but the lowest temperatures."]}, "run_times": {"this_property": ["r²SCAN single point with band energies, 6 runs (18 atoms, 128 k-points, spin-polarised): from 25 s (bands at 2 k-points) to 2.1 min (bands at 320 k-points) on 16 vCPUs (Intel Xeon), summing to 7.8 min.", "BoltzTraP2, band interpolation and Boltzmann transport (18 atoms, 4 bands, 268 irreducible k-points): 3 s on 4 vCPUs (AMD EPYC).", "Together these used 2.1 vCPU-hours."]}}